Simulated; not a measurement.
{"formula": "ThHg2Cd", "space_group": "Fm-3m", "property": "orbital make-up of the electronic states", "method": {"name": "r²SCAN, with Löwdin's projections of the states", "program": "our DFT code", "known_error": "In our tests on 61 crystals, our DFT code and VASP agreed within 0.05 eV on a centre and 1 point on a share nine times in ten, but another choice of orbitals often changes a share by 10 to 60% of itself, and typically moves a centre by 0.1 eV, or by 0.3 for an early metal's d and 0.7 for a metal's p."}, "notes": ["Our DFT code projects the states on free atoms' orbitals, made orthogonal by Löwdin's method, and our own script averages over energy, so counts and shares are approximate.", "A shell's centre is the mean energy of the middle 80% of its filled states, over all its element's atoms, and its marks are the means around their 10% and 90% points. Its count includes its share of the bonds, so a formally empty shell has one too.", "In our tests against measurement (in arXiv:1505.05245 and arXiv:2007.11150), r²SCAN put the d states of Zn and Cd 1.6 to 3.2 eV too high.", "Energies are from the Fermi level, and states are counted down to −12 eV, or −17 for Th 6d, Hg 5d and Cd 4d. A shell may have gaps between its marks, so its centre is a mean and needn't be a level. Weight in a distant band can pull a mark far out, and the centre too.", "Densities of states are of both spins, and are converged to about 5%, except beside narrow peaks and in dips. Those at the Fermi level are averaged over about 0.1 eV, so beside a steep edge they take in its tail.", "The rest of the states lies in shells that aren't named, such as most elements' outer s, or in no orbital, as between the atoms. Most metals' empty p shells aren't projected on, so their neighbours' counts and shares take in part of that weight.", "The d shell of Th is wide enough to take in part of the neighbours' states, so its weight in the filled states and at the Fermi level can be too high.", "The f shell of Th is empty in the free atom, so its count is mixed in from other states, and its weight in the filled states and at the Fermi level depends much on the projection.", "These states are calculated without spin–orbit coupling, which would split Hg 5d, Th 5f and Th 6d."], "values": {"filled_shells": {"Th 6d": {"electrons_per_atom": 3.6, "centre_eV": -2.68, "lower_mark_eV": -7.3, "upper_mark_eV": -0.5}, "Th 5f": {"electrons_per_atom": 0.6, "centre_eV": -1.52, "lower_mark_eV": -6.8, "upper_mark_eV": -0.2}, "Hg 5d": {"electrons_per_atom": 9.8, "centre_eV": -7.94, "lower_mark_eV": -8.4, "upper_mark_eV": -7.6}, "Cd 4d": {"electrons_per_atom": 10.0, "centre_eV": -9.25, "lower_mark_eV": -9.4, "upper_mark_eV": -8.5}}, "states_at_the_fermi_level_per_eV_per_atom": 0.38, "mean_states_per_eV_per_atom_in_ranges_from_the_fermi_level": {"−1.5 to 0 eV": 0.57, "−0.3 to 0 eV": 0.51, "0 to 0.3 eV": 0.39, "0 to 1.5 eV": 0.73}, "shares_at_the_fermi_level_percent": {"Th 6d": 38, "Th 5f": 24, "Hg 5d": 2, "the rest": 36}, "states_at_the_fermi_level_per_eV_per_atom_of_its_element": {"Th 6d": 0.59, "Th 5f": 0.36, "Hg 5d": 0.016, "Cd 4d": 0.006}}, "structure": {"cell": {"a": 7.322}, "sites": [["Th", "4a", 0, 0, 0], ["Hg", "8c", 0.25, 0.25, 0.25], ["Cd", "4b", 0.5, 0.5, 0.5]], "relaxed_in": "r²SCAN", "starting_structure": "a calculated one from the Materials Project"}, "ground_state": {"method": "r²SCAN", "program": "our DFT code", "energy_above_hull_meV_per_atom": 0, "magnetic_order": "none"}, "notes_on_the_results": {"notes": ["Within 1.5 eV of the Fermi level the density of states, per eV and atom and averaged over about 0.1 eV, is highest (1.43) at the upper end of that range. Within 1.5 eV of the Fermi level it is lowest (0.29) at +0.05 eV."]}, "run_times": {"this_property": ["Our DFT code, r²SCAN single point with density of states (4 atoms, 9×9×9 k-mesh, 16×16×16 k-mesh for the density of states): 31 s on 4 vCPUs (Intel Xeon)."]}}